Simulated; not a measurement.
{"formula": "LaCu2Al4Si", "space_group": "P4/nmm", "property": "relaxed structure and formation energy", "method": {"name": "r²SCAN", "program": "dft", "known_error": "On alloys and other crystals with few anions or none in our tests, it missed measured formation enthalpies by 0.05 eV per atom and volumes by 1.5% on average. Its competing phases and elements may have used any of our builds. Put on one zero, their energies agreed within 0.13 meV per atom in nine of ten, but about one magnetic run in fifty ended in another state."}, "notes": ["A learned potential took the relaxation's first steps, and DFT finished it. No distortion of lower symmetry was looked for, except any that an order of spins or orbitals brings, so the crystal may be unstable against one.", "The hull is built from a list of measured and predicted phases of these elements, in the same method. Most of those were relaxed by a learned potential and then loosely by DFT, which in a few left the potential's cell as it was.", "In our tests the cohesive energies of 22 transition metals missed by 0.4 eV per atom on average, and a compound carries its elements' errors in proportion.", "The states at the Fermi level are averaged over about 0.1 eV.", "A label such as Cu1 counts that element's sites, in the structure's order.", "The formation energy is relative to double hcp La, fcc Cu, fcc Al and diamond Si."], "values": {"formation_energy_eV_per_atom": -0.475, "energy_above_hull_meV_per_atom": 0, "cohesive_energy_eV_per_atom": 4.32, "band_gap_eV": 0.0, "states_at_fermi_level_per_eV_per_atom": 0.21, "unenhanced_sommerfeld_coefficient_mJ_per_K2_per_mol_of_atoms": 0.49, "density_g_per_cm3": 4.78, "volume_Å3_per_atom": 17.47, "magnetic_order": "none", "dimensions_of_bonding": 3, "is_polar": false, "nearest_neighbours_Å": {"Cu–Si": 2.32, "Cu–Al": 2.48, "La–Si": 3.17}, "neighbours": {"La": "4 Si at 3.17 Å, 4 Cu at 3.20 Å and 8 Al at 3.34 Å", "Cu1": "8 Al at 2.51 Å [cube]", "Cu2": "1 Si at 2.32 Å, 4 Al at 2.48 Å and 4 La at 3.20 Å", "Al": "3 Cu (1 at 2.48 and 2 at 2.51 Å), 1 Si at 2.61 Å, 5 Al (1 at 2.74, 2 at 2.89 and 2 at 3.04 Å) and 2 La at 3.34 Å", "Si": "1 Cu at 2.32 Å, 4 Al at 2.61 Å and 4 La at 3.17 Å"}, "lowest_mixture_of_other_formulas": [{"formula": "LaCuAl2Si", "space_group": "I4mm", "share_of_atoms": 0.625, "formation_energy_eV_per_atom": -0.574, "structure_is_by_analogy": true}, {"formula": "CuAl2", "space_group": "Fm-3m", "share_of_atoms": 0.375, "formation_energy_eV_per_atom": -0.211, "structure_is_from": "the Materials Project"}], "energy_above_that_mixture_meV_per_atom": -37}, "structure": {"origin_choice": 2, "cell": {"a": 5.933, "c": 7.94}, "sites": [["La", "2a", 0.75, 0.25, 0], ["Cu", "2b", 0.75, 0.25, 0.5], ["Cu", "2c", 0.25, 0.25, 0.1502], ["Al", "8j", 0.0065, 0.0065, 0.3274], ["Si", "2c", 0.25, 0.25, 0.8578]], "relaxed_in": "r²SCAN", "before_relaxation": {"source": "a guess, made by putting other elements into another crystal's structure, and relaxing or resizing it with learned potentials", "space_group": "P4/nmm", "origin_choice": 2, "cell": {"a": 5.927, "c": 7.97}, "sites": [["La", "2a", 0.75, 0.25, 0], ["Cu", "2b", 0.75, 0.25, 0.5], ["Cu", "2c", 0.25, 0.25, 0.1528], ["Al", "8j", 0.0058, 0.0058, 0.3281], ["Si", "2c", 0.25, 0.25, 0.8596]]}}, "notes_on_the_results": {"notes": ["Learned potentials relaxed some other structures of this formula and put them higher, and DFT didn't calculate them. The nearest is in space group Pmm2, and is estimated to lie about 115 meV per atom higher.", "The relaxed crystal is itself among the listed phases, one built by analogy with a form of LaAu₂Al₄Si.", "No lower state came from starting with parallel spins.", "Its electrons could fill whole bands, but these overlap the next by at least 1.22 eV."]}, "run_times": {"relaxation_and_ground_state": ["The learned potential PET-MAD, first guess at the structure, which DFT may not use (16 atoms): 17 s on 4 vCPUs (AMD EPYC).", "r²SCAN single point, 5 runs (16 atoms): from 11 s (108 k-points, light settings) to 22 s (360 k-points) on 4 vCPUs (AMD EPYC), summing to 82 s.", "r²SCAN relaxation (16 atoms, 150 k-points, 5 steps): 8 s on 16 vCPUs (AMD EPYC).", "r²SCAN single point with band energies (16 atoms, 150 k-points, bands at 97 k-points): 14 s on 16 vCPUs (AMD EPYC).", "Together these used 12 vCPU-minutes."]}}